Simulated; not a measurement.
{"material": "amorphous Sn₀.₆Si₀.₄O₂ on 4H-SiC", "family": "amorphous insulators on GaN and silicon carbide", "design": {"channel": "4H-SiC", "host": "Sn", "guest": "Si", "share": 0.4, "nitrogen": 0}, "what": "one periodic stack of amorphous Sn₀.₆Si₀.₄O₂ and 4H-SiC(0001), with two interfaces", "formula": "Sn21C120H24O82Si134", "method": "Quenched from the melt with the learned potential PET-MAD, and partly relaxed in r²SCAN with the channel's inner planes held. The barriers use this stack's line-up, HSE06 edges for the channel, and dielectric-dependent PBE0 edges for the vibrating glass. The channel is two mirrored halves, whose backs are capped with hydrogen and face each other across a gap.", "check_against_measurements": {"summary": "Barriers for holes were compared with 18 photoemission values from three groups, mostly of simple oxides on GaN. A change of insulator within one group's values was 0.63 eV off, against 1.03 eV for predicting no change, but among the metal oxides alone it was hardly better than predicting no change. Barriers for electrons failed the same check (1.6 eV off, no better than no change), and oxynitrides, the interface's own dipole and the other properties are unchecked.", "properties": {"barrier for holes": {"bar": "missed, with an error in a change of 0.63 eV, where 0.5 was allowed and predicting no change gives 1.03", "least_change_taken_as_resolved": "0.65 eV"}}, "failed": {"barrier for electrons": "an error in a change of 1.63 eV, against a bar of 0.50 and 1.60 for predicting no change"}}, "known_limit": "Against 12 measured cases on GaN and SiC, ten of this method's conduction edges were within about 0.8 eV, as often high as low. MgO's was about 3 eV too low, and that of an oxide of Al and Ti 1.5 eV too high. So a change in the barrier for electrons between insulators was no better than predicting none.", "caveats": ["By our own rule, a cell is partly crystallised if its cations' strongest Bragg peak is over half a perfect crystal's. Glassy ones have 0.15 to 0.4 of it, and some lie between.", "The hybrid's gaps of these glasses can miss those of real films by about 2 eV either way. Silica's is 9.9 eV against a measured 8.9 (Afanas'ev and Stesmans, 2000), and MgO's barriers on GaN are 2.3 eV for holes and 0.1 for electrons, against a measured 1.2 and 2.8 (Supardan and colleagues, 2019)."], "quench_ps": 13.8, "partly_crystallised": false, "strongest_bragg_peak_of_the_cations": 0.212, "barriers_ev": {"electrons": -0.95, "holes": 2.598}, "r2scan_gap_at_one_k_point_ev": 1.022, "largest_force_left_ev_angstrom": 0.049, "structure_from_learned_potential": {"lattice_angstrom": [[9.228, 5.328, 0.0], [-9.228, 5.328, 0.0], [0.0, 0.0, 47.684]], "sites_fractional": [["Si", 0.9977, 0.5005, 0.5742], ["Si", 0.1699, 0.8405, 0.575], ["Si", 0.9995, 0.005, 0.5754], ["Si", 0.1646, 0.3368, 0.5749], ["Si", 0.3273, 0.6662, 0.5746], ["Si", 0.3324, 0.1688, 0.5742], ["Si", 0.5024, 0.5057, 0.5754], ["Si", 0.6621, 0.8306, 0.5754], ["Si", 0.4969, 0.004, 0.5737], ["Si", 0.6655, 0.3372, 0.5754], ["Si", 0.8392, 0.6733, 0.5752], ["Si", 0.8252, 0.1643, 0.5764], ["C", 0.1637, 0.67, 0.5614], ["C", 0.3322, 0.0035, 0.56], ["C", 0.1663, 0.1711, 0.562], ["C", 0.3334, 0.5023, 0.5616], ["C", 0.4967, 0.8341, 0.5623], ["C", 0.4989, 0.337, 0.5622], ["C", 0.6694, 0.6691, 0.5616], ["C", 0.8291, 0.9997, 0.5626], ["C", 0.6647, 0.1698, 0.5616], ["C", 0.8329, 0.5029, 0.562], ["C", 0.003, 0.8395, 0.5618], ["C", 0.995, 0.3311, 0.5618], ["Si", 0.1662, 0.6675, 0.522], ["Si", 0.3329, 0.0004, 0.5214], ["Si", 0.1666, 0.1676, 0.5222], ["Si", 0.3334, 0.5002, 0.5221], ["Si", 0.4993, 0.8332, 0.5222], ["Si", 0.4998, 0.334, 0.5223], ["Si", 0.6674, 0.6671, 0.5221], ["Si", 0.8324, 0.9999, 0.5226], ["Si", 0.6667, 0.1674, 0.5221], ["Si", 0.8332, 0.5005, 0.5222], ["Si", 0.0006, 0.8344, 0.5222], ["Si", 0.9986, 0.3323, 0.5222], ["C", 0.1667, 0.5, 0.5088], ["C", 0.3333, 0.8333, 0.5088], ["C", 0.1667, 1.0, 0.5088], ["C", 0.3333, 0.3333, 0.5088], ["C", 0.5, 0.6667, 0.5088], ["C", 0.5, 0.1667, 0.5088], ["C", 0.6667, 0.5, 0.5088], ["C", 0.8333, 0.8333, 0.5088], ["C", 0.6667, 1.0, 0.5088], ["C", 0.8333, 0.3333, 0.5088], ["C", 0.0, 0.6667, 0.5088], ["C", 0.0, 0.1667, 0.5088], ["Si", 0.1667, 0.5, 0.4691], ["Si", 0.3333, 0.8333, 0.4691], ["Si", 0.1667, 1.0, 0.4691], ["Si", 0.3333, 0.3333, 0.4691], ["Si", 0.5, 0.6667, 0.4691], ["Si", 0.5, 0.1667, 0.4691], ["Si", 0.6667, 0.5, 0.4691], ["Si", 0.8333, 0.8333, 0.4691], ["Si", 0.6667, 1.0, 0.4691], ["Si", 0.8333, 0.3333, 0.4691], ["Si", 0.0, 0.6667, 0.4691], ["Si", 0.0, 0.1667, 0.4691], ["C", 0.1667, 0.6667, 0.4559], ["C", 0.3333, 0.0, 0.4559], ["C", 0.1667, 0.1667, 0.4559], ["C", 0.3333, 0.5, 0.4559], ["C", 0.5, 0.8333, 0.4559], ["C", 0.5, 0.3333, 0.4559], ["C", 0.6667, 0.6667, 0.4559], ["C", 0.8333, 0.0, 0.4559], ["C", 0.6667, 0.1667, 0.4559], ["C", 0.8333, 0.5, 0.4559], ["C", 0.0, 0.8333, 0.4559], ["C", 0.0, 0.3333, 0.4559], ["Si", 0.1667, 0.6667, 0.4163], ["Si", 0.3333, 0.0, 0.4163], ["Si", 0.1667, 0.1667, 0.4163], ["Si", 0.3333, 0.5, 0.4163], ["Si", 0.5, 0.8333, 0.4163], ["Si", 0.5, 0.3333, 0.4163], ["Si", 0.6667, 0.6667, 0.4163], ["Si", 0.8333, 0.0, 0.4163], ["Si", 0.6667, 0.1667, 0.4163], ["Si", 0.8333, 0.5, 0.4163], ["Si", 0.0, 0.8333, 0.4163], ["Si", 0.0, 0.3333, 0.4163], ["C", 1.0, 0.5, 0.4032], ["C", 0.1667, 0.8333, 0.4032], ["C", 0.0, 0.0, 0.4032], ["C", 0.1667, 0.3333, 0.4032], ["C", 0.3333, 0.6667, 0.4032], ["C", 0.3333, 0.1667, 0.4032], ["C", 0.5, 0.5, 0.4032], ["C", 0.6667, 0.8333, 0.4032], ["C", 0.5, 1.0, 0.4032], ["C", 0.6667, 0.3333, 0.4032], ["C", 0.8333, 0.6667, 0.4032], ["C", 0.8333, 0.1667, 0.4032], ["Si", 1.0, 0.5, 0.3635], ["Si", 0.1667, 0.8333, 0.3635], ["Si", 0.0, 0.0, 0.3635], ["Si", 0.1667, 0.3333, 0.3635], ["Si", 0.3333, 0.6667, 0.3635], ["Si", 0.3333, 0.1667, 0.3635], ["Si", 0.5, 0.5, 0.3635], ["Si", 0.6667, 0.8333, 0.3635], ["Si", 0.5, 1.0, 0.3635], ["Si", 0.6667, 0.3333, 0.3635], ["Si", 0.8333, 0.6667, 0.3635], ["Si", 0.8333, 0.1667, 0.3635], ["C", 0.1667, 0.6667, 0.3503], ["C", 0.3333, 0.0, 0.3503], ["C", 0.1667, 0.1667, 0.3503], ["C", 0.3333, 0.5, 0.3503], ["C", 0.5, 0.8333, 0.3503], ["C", 0.5, 0.3333, 0.3503], ["C", 0.6667, 0.6667, 0.3503], ["C", 0.8333, 0.0, 0.3503], ["C", 0.6667, 0.1667, 0.3503], ["C", 0.8333, 0.5, 0.3503], ["C", 0.0, 0.8333, 0.3503], ["C", 0.0, 0.3333, 0.3503], ["H", 0.1667, 0.6667, 0.3278], ["H", 0.3333, 0.0, 0.3278], ["H", 0.1667, 0.1667, 0.3278], ["H", 0.3333, 0.5, 0.3278], ["H", 0.5, 0.8333, 0.3278], ["H", 0.5, 0.3333, 0.3278], ["H", 0.6667, 0.6667, 0.3278], ["H", 0.8333, 0.0, 0.3278], ["H", 0.6667, 0.1667, 0.3278], ["H", 0.8333, 0.5, 0.3278], ["H", 0.0, 0.8333, 0.3278], ["H", 0.0, 0.3333, 0.3278], ["Si", 0.9994, 0.5011, 0.0009], ["Si", 0.1712, 0.8338, 0.9989], ["Si", 0.9986, 0.9999, 0.9998], ["Si", 0.1662, 0.3358, 0.0011], ["Si", 0.335, 0.6675, 0.0011], ["Si", 0.3293, 0.1684, 0.9981], ["Si", 0.5037, 0.5009, 0.0016], ["Si", 0.6671, 0.8326, 0.001], ["Si", 0.502, 0.0004, 0.9984], ["Si", 0.6664, 0.3331, 0.9999], ["Si", 0.8319, 0.667, 1.0], ["Si", 0.8347, 0.1686, 0.0006], ["C", 0.168, 0.6672, 0.0134], ["C", 0.3357, 0.003, 0.0117], ["C", 0.1644, 0.1669, 0.013], ["C", 0.3345, 0.501, 0.0137], ["C", 0.5005, 0.835, 0.0134], ["C", 0.4984, 0.3307, 0.0129], ["C", 0.6691, 0.6683, 0.0146], ["C", 0.8337, 0.0008, 0.0133], ["C", 0.6662, 0.166, 0.0127], ["C", 0.8321, 0.501, 0.0132], ["C", 0.0018, 0.8337, 0.012], ["C", 1.0, 0.335, 0.0139], ["Si", 0.1671, 0.667, 0.0528], ["Si", 0.3341, 0.0009, 0.0519], ["Si", 0.1663, 0.1665, 0.0526], ["Si", 0.3335, 0.5003, 0.0531], ["Si", 0.5, 0.834, 0.0528], ["Si", 0.4994, 0.3322, 0.0525], ["Si", 0.6674, 0.667, 0.0533], ["Si", 0.8336, 0.0001, 0.0528], ["Si", 0.666, 0.1661, 0.0525], ["Si", 0.8328, 0.5003, 0.0528], ["Si", 0.0004, 0.8334, 0.0523], ["Si", 0.9999, 0.3336, 0.0531], ["C", 0.1667, 0.5, 0.0659], ["C", 0.3333, 0.8333, 0.0659], ["C", 0.1667, 1.0, 0.0659], ["C", 0.3333, 0.3333, 0.0659], ["C", 0.5, 0.6667, 0.0659], ["C", 0.5, 0.1667, 0.0659], ["C", 0.6667, 0.5, 0.0659], ["C", 0.8333, 0.8333, 0.0659], ["C", 0.6667, 1.0, 0.0659], ["C", 0.8333, 0.3333, 0.0659], ["C", 0.0, 0.6667, 0.0659], ["C", 0.0, 0.1667, 0.0659], ["Si", 0.1667, 0.5, 0.1056], ["Si", 0.3333, 0.8333, 0.1056], ["Si", 0.1667, 1.0, 0.1056], ["Si", 0.3333, 0.3333, 0.1056], ["Si", 0.5, 0.6667, 0.1056], ["Si", 0.5, 0.1667, 0.1056], ["Si", 0.6667, 0.5, 0.1056], ["Si", 0.8333, 0.8333, 0.1056], ["Si", 0.6667, 1.0, 0.1056], ["Si", 0.8333, 0.3333, 0.1056], ["Si", 0.0, 0.6667, 0.1056], ["Si", 0.0, 0.1667, 0.1056], ["C", 0.1667, 0.6667, 0.1188], ["C", 0.3333, 0.0, 0.1188], ["C", 0.1667, 0.1667, 0.1188], ["C", 0.3333, 0.5, 0.1188], ["C", 0.5, 0.8333, 0.1188], ["C", 0.5, 0.3333, 0.1188], ["C", 0.6667, 0.6667, 0.1188], ["C", 0.8333, 0.0, 0.1188], ["C", 0.6667, 0.1667, 0.1188], ["C", 0.8333, 0.5, 0.1188], ["C", 0.0, 0.8333, 0.1188], ["C", 0.0, 0.3333, 0.1188], ["Si", 0.1667, 0.6667, 0.1584], ["Si", 0.3333, 0.0, 0.1584], ["Si", 0.1667, 0.1667, 0.1584], ["Si", 0.3333, 0.5, 0.1584], ["Si", 0.5, 0.8333, 0.1584], ["Si", 0.5, 0.3333, 0.1584], ["Si", 0.6667, 0.6667, 0.1584], ["Si", 0.8333, 0.0, 0.1584], ["Si", 0.6667, 0.1667, 0.1584], ["Si", 0.8333, 0.5, 0.1584], ["Si", 0.0, 0.8333, 0.1584], ["Si", 0.0, 0.3333, 0.1584], ["C", 1.0, 0.5, 0.1715], ["C", 0.1667, 0.8333, 0.1715], ["C", 0.0, 0.0, 0.1715], ["C", 0.1667, 0.3333, 0.1715], ["C", 0.3333, 0.6667, 0.1715], ["C", 0.3333, 0.1667, 0.1715], ["C", 0.5, 0.5, 0.1715], ["C", 0.6667, 0.8333, 0.1715], ["C", 0.5, 1.0, 0.1715], ["C", 0.6667, 0.3333, 0.1715], ["C", 0.8333, 0.6667, 0.1715], ["C", 0.8333, 0.1667, 0.1715], ["Si", 1.0, 0.5, 0.2112], ["Si", 0.1667, 0.8333, 0.2112], ["Si", 0.0, 0.0, 0.2112], ["Si", 0.1667, 0.3333, 0.2112], ["Si", 0.3333, 0.6667, 0.2112], ["Si", 0.3333, 0.1667, 0.2112], ["Si", 0.5, 0.5, 0.2112], ["Si", 0.6667, 0.8333, 0.2112], ["Si", 0.5, 1.0, 0.2112], ["Si", 0.6667, 0.3333, 0.2112], ["Si", 0.8333, 0.6667, 0.2112], ["Si", 0.8333, 0.1667, 0.2112], ["C", 0.1667, 0.6667, 0.2244], ["C", 0.3333, 0.0, 0.2244], ["C", 0.1667, 0.1667, 0.2244], ["C", 0.3333, 0.5, 0.2244], ["C", 0.5, 0.8333, 0.2244], ["C", 0.5, 0.3333, 0.2244], ["C", 0.6667, 0.6667, 0.2244], ["C", 0.8333, 0.0, 0.2244], ["C", 0.6667, 0.1667, 0.2244], ["C", 0.8333, 0.5, 0.2244], ["C", 0.0, 0.8333, 0.2244], ["C", 0.0, 0.3333, 0.2244], ["H", 0.1667, 0.6667, 0.2469], ["H", 0.3333, 0.0, 0.2469], ["H", 0.1667, 0.1667, 0.2469], ["H", 0.3333, 0.5, 0.2469], ["H", 0.5, 0.8333, 0.2469], ["H", 0.5, 0.3333, 0.2469], ["H", 0.6667, 0.6667, 0.2469], ["H", 0.8333, 0.0, 0.2469], ["H", 0.6667, 0.1667, 0.2469], ["H", 0.8333, 0.5, 0.2469], ["H", 0.0, 0.8333, 0.2469], ["H", 0.0, 0.3333, 0.2469], ["O", 0.5266, 0.3716, 0.6671], ["O", 0.5997, 0.42, 0.9131], ["Sn", 0.4966, 0.9839, 0.682], ["O", 0.3807, 0.4773, 0.9212], ["Sn", 0.0562, 0.4137, 0.9368], ["O", 0.453, 0.6386, 0.6522], ["O", 0.4391, 0.3329, 0.7246], ["Si", 0.5853, 0.577, 0.849], ["O", 0.6646, 0.3418, 0.609], ["O", 0.5864, 0.2181, 0.7647], ["Sn", 0.5112, 0.6542, 0.9435], ["O", 0.1425, 0.498, 0.6551], ["O", 0.8475, 0.3502, 0.9222], ["O", 0.3676, 0.0413, 0.6552], ["Sn", 0.2213, 0.0421, 0.8789], ["O", 0.3222, 0.9294, 0.7569], ["O", 0.6912, 0.8948, 0.7542], ["O", 0.9945, 0.8552, 0.6565], ["O", 0.0663, 0.998, 0.913], ["Si", 0.8077, 0.0209, 0.7768], ["Si", 0.6944, 0.8867, 0.7191], ["O", 0.6901, 0.7241, 0.9181], ["O", 0.7831, 0.0049, 0.9167], ["O", 0.2421, 0.8835, 0.9076], ["Sn", 0.0135, 0.9666, 0.7366], ["O", 0.1641, 0.6126, 0.9194], ["Si", 0.7459, 0.2864, 0.7768], ["O", 0.6061, 0.9783, 0.8648], ["O", 0.197, 0.1987, 0.6675], ["Sn", 0.5632, 0.7437, 0.7931], ["O", 0.184, 0.8309, 0.9651], ["O", 0.2976, 0.6416, 0.6085], ["O", 0.0685, 0.2644, 0.916], ["O", 0.6606, 0.2527, 0.8606], ["Sn", 0.6937, 0.3832, 0.6489], ["O", 0.867, 0.568, 0.6569], ["O", 0.345, 0.6717, 0.9661], ["Sn", 0.8872, 0.8449, 0.9341], ["O", 0.7394, 0.9239, 0.8049], ["O", 0.0012, 0.0162, 0.6088], ["Sn", 0.6479, 0.8557, 0.8891], ["O", 0.0828, 0.6161, 0.8545], ["O", 0.8283, 0.6662, 0.9649], ["O", 0.5034, 0.6032, 0.8236], ["Sn", 0.3276, 0.8246, 0.9385], ["O", 0.2701, 0.938, 0.8123], ["Si", 0.1546, 0.498, 0.6219], ["O", 0.1609, 0.3388, 0.9666], ["O", 0.3248, 0.7951, 0.6894], ["Sn", 0.3093, 0.6139, 0.6793], ["O", 0.8008, 0.1515, 0.6104], ["Sn", 0.3935, 0.1402, 0.7479], ["O", 0.4789, 0.2344, 0.8213], ["Si", 0.3114, 0.1216, 0.8143], ["O", 0.2104, 0.0795, 0.7226], ["O", 0.2075, 0.1134, 0.8398], ["O", 0.5585, 0.1026, 0.9089], ["Sn", 0.7112, 0.1291, 0.9346], ["O", 0.2875, 0.4911, 0.7112], ["O", 0.8455, 0.1788, 0.9665], ["Si", 0.5761, 0.6673, 0.6307], ["O", 0.7116, 0.6914, 0.6497], ["O", 0.642, 0.8079, 0.6093], ["O", 0.1426, 0.697, 0.7892], ["Sn", 0.7711, 0.4832, 0.9365], ["O", 0.7545, 0.3438, 0.8091], ["O", 0.3303, 0.1508, 0.6086], ["O", 0.8902, 0.1099, 0.6586], ["O", 0.6715, 0.3293, 0.9657], ["Sn", 0.027, 0.0503, 0.649], ["O", 0.5877, 0.7183, 0.7101], ["Si", 0.3037, 0.8486, 0.7856], ["O", 0.5158, 0.5807, 0.7678], ["O", 0.8636, 0.687, 0.6089], ["O", 0.861, 0.4346, 0.7597], ["O", 0.3183, 0.226, 0.9036], ["O", 0.4247, 0.8133, 0.7951], ["O", 0.6867, 0.7353, 0.8635], ["O", 0.994, 0.5026, 0.9669], ["Si", 0.5559, 0.0932, 0.8743], ["O", 0.012, 0.4966, 0.6084], ["Si", 0.8676, 0.7069, 0.643], ["O", 0.5172, 0.5252, 0.6095], ["Si", 0.6416, 0.3323, 0.833], ["O", 0.393, 0.039, 0.8646], ["O", 0.9082, 0.7122, 0.8048], ["Sn", 0.1708, 0.1842, 0.9376], ["O", 0.8627, 0.944, 0.7104], ["O", 0.5093, 0.9946, 0.9631], ["O", 0.8034, 0.1704, 0.7763], ["O", 0.1967, 0.8669, 0.6096], ["Si", 0.3412, 0.0136, 0.6217], ["Si", 0.4492, 0.4015, 0.9018], ["O", 0.5171, 0.5078, 0.9682], ["O", 0.7253, 0.2266, 0.6605], ["Sn", 0.0753, 0.7587, 0.8287], ["Sn", 0.3621, 0.2065, 0.6863], ["O", 0.0599, 0.8456, 0.8654], ["O", 0.9974, 0.0009, 0.9648], ["O", 0.3104, 0.1709, 0.9641], ["O", 0.6051, 0.9605, 0.6505], ["O", 0.4615, 0.1165, 0.7069], ["O", 0.1603, 0.3562, 0.6093], ["O", 0.2846, 0.151, 0.7823], ["O", 0.9578, 0.7618, 0.7406], ["O", 0.9681, 0.0512, 0.7689], ["Sn", 0.081, 0.6972, 0.8916], ["Sn", 0.9466, 0.6355, 0.7702], ["O", 0.6675, 0.8255, 0.9671], ["O", 0.4618, 0.4613, 0.8705], ["O", 0.4794, 0.011, 0.6076], ["O", 0.9139, 0.6683, 0.9159], ["Sn", 0.4684, 0.5297, 0.729], ["Si", 0.7544, 0.1085, 0.6435], ["O", 0.4761, 0.7891, 0.9177], ["O", 0.6768, 0.4959, 0.8407], ["O", 0.6398, 0.9934, 0.7093]]}, "structure_after_r2scan": {"lattice_angstrom": [[9.228, 5.328, 0.0], [-9.228, 5.328, 0.0], [0.0, 0.0, 47.684]], "sites_fractional": [["Si", 0.9977, 0.4985, 0.574], ["Si", 0.1695, 0.8376, 0.5746], ["Si", 0.9993, 0.0028, 0.5751], ["Si", 0.1647, 0.3347, 0.5745], ["Si", 0.3273, 0.6641, 0.5744], ["Si", 0.3322, 0.1663, 0.5743], ["Si", 0.5021, 0.5036, 0.5751], ["Si", 0.6623, 0.8286, 0.575], ["Si", 0.4975, 0.0018, 0.5735], ["Si", 0.6656, 0.3352, 0.5751], ["Si", 0.8388, 0.6708, 0.5748], ["Si", 0.8263, 0.1629, 0.576], ["C", 0.1638, 0.6679, 0.5613], ["C", 0.3325, 0.0017, 0.56], ["C", 0.1666, 0.1691, 0.5621], ["C", 0.3336, 0.5006, 0.5615], ["C", 0.4968, 0.8324, 0.5623], ["C", 0.4985, 0.3348, 0.5623], ["C", 0.6694, 0.6671, 0.5615], ["C", 0.8294, 0.9981, 0.5625], ["C", 0.6652, 0.168, 0.5616], ["C", 0.8329, 0.501, 0.5619], ["C", 0.0027, 0.8375, 0.5618], ["C", 0.9952, 0.3296, 0.5617], ["Si", 0.1661, 0.6672, 0.5219], ["Si", 0.3329, 0.0002, 0.5214], ["Si", 0.1668, 0.1673, 0.5222], ["Si", 0.3335, 0.4999, 0.522], ["Si", 0.4992, 0.8328, 0.5222], ["Si", 0.4995, 0.3336, 0.5223], ["Si", 0.6674, 0.6667, 0.5221], ["Si", 0.8324, 0.9995, 0.5225], ["Si", 0.6667, 0.1671, 0.5221], ["Si", 0.8333, 0.5001, 0.5221], ["Si", 0.0007, 0.8342, 0.5221], ["Si", 0.9985, 0.3319, 0.5221], ["C", 0.1667, 0.5, 0.5088], ["C", 0.3333, 0.8333, 0.5088], ["C", 0.1667, 1.0, 0.5088], ["C", 0.3333, 0.3333, 0.5088], ["C", 0.5, 0.6667, 0.5088], ["C", 0.5, 0.1667, 0.5088], ["C", 0.6667, 0.5, 0.5088], ["C", 0.8333, 0.8333, 0.5088], ["C", 0.6667, 1.0, 0.5088], ["C", 0.8333, 0.3333, 0.5088], ["C", 0.0, 0.6667, 0.5088], ["C", 0.0, 0.1667, 0.5088], ["Si", 0.1667, 0.5, 0.4691], ["Si", 0.3333, 0.8333, 0.4691], ["Si", 0.1667, 1.0, 0.4691], ["Si", 0.3333, 0.3333, 0.4691], ["Si", 0.5, 0.6667, 0.4691], ["Si", 0.5, 0.1667, 0.4691], ["Si", 0.6667, 0.5, 0.4691], ["Si", 0.8333, 0.8333, 0.4691], ["Si", 0.6667, 1.0, 0.4691], ["Si", 0.8333, 0.3333, 0.4691], ["Si", 0.0, 0.6667, 0.4691], ["Si", 0.0, 0.1667, 0.4691], ["C", 0.1667, 0.6667, 0.4559], ["C", 0.3333, 0.0, 0.4559], ["C", 0.1667, 0.1667, 0.4559], ["C", 0.3333, 0.5, 0.4559], ["C", 0.5, 0.8333, 0.4559], ["C", 0.5, 0.3333, 0.4559], ["C", 0.6667, 0.6667, 0.4559], ["C", 0.8333, 0.0, 0.4559], ["C", 0.6667, 0.1667, 0.4559], ["C", 0.8333, 0.5, 0.4559], ["C", 0.0, 0.8333, 0.4559], ["C", 0.0, 0.3333, 0.4559], ["Si", 0.1667, 0.6667, 0.4163], ["Si", 0.3333, 0.0, 0.4163], ["Si", 0.1667, 0.1667, 0.4163], ["Si", 0.3333, 0.5, 0.4163], ["Si", 0.5, 0.8333, 0.4163], ["Si", 0.5, 0.3333, 0.4163], ["Si", 0.6667, 0.6667, 0.4163], ["Si", 0.8333, 0.0, 0.4163], ["Si", 0.6667, 0.1667, 0.4163], ["Si", 0.8333, 0.5, 0.4163], ["Si", 0.0, 0.8333, 0.4163], ["Si", 0.0, 0.3333, 0.4163], ["C", 1.0, 0.5, 0.4032], ["C", 0.1667, 0.8333, 0.4032], ["C", 0.0, 0.0, 0.4032], ["C", 0.1667, 0.3333, 0.4032], ["C", 0.3333, 0.6667, 0.4032], ["C", 0.3333, 0.1667, 0.4032], ["C", 0.5, 0.5, 0.4032], ["C", 0.6667, 0.8333, 0.4032], ["C", 0.5, 1.0, 0.4032], ["C", 0.6667, 0.3333, 0.4032], ["C", 0.8333, 0.6667, 0.4032], ["C", 0.8333, 0.1667, 0.4032], ["Si", 1.0, 0.5, 0.3635], ["Si", 0.1667, 0.8333, 0.3635], ["Si", 0.0, 0.0, 0.3635], ["Si", 0.1667, 0.3333, 0.3635], ["Si", 0.3333, 0.6667, 0.3635], ["Si", 0.3333, 0.1667, 0.3635], ["Si", 0.5, 0.5, 0.3635], ["Si", 0.6667, 0.8333, 0.3635], ["Si", 0.5, 1.0, 0.3635], ["Si", 0.6667, 0.3333, 0.3635], ["Si", 0.8333, 0.6667, 0.3635], ["Si", 0.8333, 0.1667, 0.3635], ["C", 0.1667, 0.6667, 0.3503], ["C", 0.3333, 0.0, 0.3503], ["C", 0.1667, 0.1667, 0.3503], ["C", 0.3333, 0.5, 0.3503], ["C", 0.5, 0.8333, 0.3503], ["C", 0.5, 0.3333, 0.3503], ["C", 0.6667, 0.6667, 0.3503], ["C", 0.8333, 0.0, 0.3503], ["C", 0.6667, 0.1667, 0.3503], ["C", 0.8333, 0.5, 0.3503], ["C", 0.0, 0.8333, 0.3503], ["C", 0.0, 0.3333, 0.3503], ["H", 0.1667, 0.6667, 0.3278], ["H", 0.3333, 0.0, 0.3278], ["H", 0.1667, 0.1667, 0.3278], ["H", 0.3333, 0.5, 0.3278], ["H", 0.5, 0.8333, 0.3278], ["H", 0.5, 0.3333, 0.3278], ["H", 0.6667, 0.6667, 0.3278], ["H", 0.8333, 0.0, 0.3278], ["H", 0.6667, 0.1667, 0.3278], ["H", 0.8333, 0.5, 0.3278], ["H", 0.0, 0.8333, 0.3278], ["H", 0.0, 0.3333, 0.3278], ["Si", 0.9989, 0.4991, 0.0006], ["Si", 0.1714, 0.8318, 0.9986], ["Si", 0.9991, 0.9979, 0.9997], ["Si", 0.167, 0.334, 0.0011], ["Si", 0.3356, 0.6651, 0.0011], ["Si", 0.3301, 0.1665, 0.9982], ["Si", 0.5043, 0.4988, 0.0015], ["Si", 0.6669, 0.8309, 0.0009], ["Si", 0.5024, 0.9983, 0.9987], ["Si", 0.666, 0.33, 1.0], ["Si", 0.8326, 0.665, 0.0004], ["Si", 0.8358, 0.1671, 0.0005], ["C", 0.1678, 0.6651, 0.013], ["C", 0.3357, 0.001, 0.0115], ["C", 0.1648, 0.1652, 0.0128], ["C", 0.3352, 0.499, 0.0135], ["C", 0.5004, 0.8331, 0.0134], ["C", 0.4989, 0.329, 0.0129], ["C", 0.6694, 0.6667, 0.0144], ["C", 0.8343, 0.9992, 0.013], ["C", 0.667, 0.164, 0.0127], ["C", 0.832, 0.4988, 0.0131], ["C", 0.0024, 0.8321, 0.0118], ["C", 0.0008, 0.3339, 0.0137], ["Si", 0.167, 0.6665, 0.0527], ["Si", 0.3342, 0.0005, 0.052], ["Si", 0.1662, 0.1662, 0.0526], ["Si", 0.3336, 0.4999, 0.053], ["Si", 0.4999, 0.8336, 0.0529], ["Si", 0.4995, 0.3319, 0.0526], ["Si", 0.6674, 0.6667, 0.0533], ["Si", 0.8336, 0.9998, 0.0528], ["Si", 0.666, 0.1656, 0.0526], ["Si", 0.8327, 0.4998, 0.0528], ["Si", 0.0005, 0.8331, 0.0523], ["Si", 0.0001, 0.3334, 0.053], ["C", 0.1667, 0.5, 0.0659], ["C", 0.3333, 0.8333, 0.0659], ["C", 0.1667, 1.0, 0.0659], ["C", 0.3333, 0.3333, 0.0659], ["C", 0.5, 0.6667, 0.0659], ["C", 0.5, 0.1667, 0.0659], ["C", 0.6667, 0.5, 0.0659], ["C", 0.8333, 0.8333, 0.0659], ["C", 0.6667, 1.0, 0.0659], ["C", 0.8333, 0.3333, 0.0659], ["C", 0.0, 0.6667, 0.0659], ["C", 0.0, 0.1667, 0.0659], ["Si", 0.1667, 0.5, 0.1056], ["Si", 0.3333, 0.8333, 0.1056], ["Si", 0.1667, 1.0, 0.1056], ["Si", 0.3333, 0.3333, 0.1056], ["Si", 0.5, 0.6667, 0.1056], ["Si", 0.5, 0.1667, 0.1056], ["Si", 0.6667, 0.5, 0.1056], ["Si", 0.8333, 0.8333, 0.1056], ["Si", 0.6667, 1.0, 0.1056], ["Si", 0.8333, 0.3333, 0.1056], ["Si", 0.0, 0.6667, 0.1056], ["Si", 0.0, 0.1667, 0.1056], ["C", 0.1667, 0.6667, 0.1188], ["C", 0.3333, 0.0, 0.1188], ["C", 0.1667, 0.1667, 0.1188], ["C", 0.3333, 0.5, 0.1188], ["C", 0.5, 0.8333, 0.1188], ["C", 0.5, 0.3333, 0.1188], ["C", 0.6667, 0.6667, 0.1188], ["C", 0.8333, 0.0, 0.1188], ["C", 0.6667, 0.1667, 0.1188], ["C", 0.8333, 0.5, 0.1188], ["C", 0.0, 0.8333, 0.1188], ["C", 0.0, 0.3333, 0.1188], ["Si", 0.1667, 0.6667, 0.1584], ["Si", 0.3333, 0.0, 0.1584], ["Si", 0.1667, 0.1667, 0.1584], ["Si", 0.3333, 0.5, 0.1584], ["Si", 0.5, 0.8333, 0.1584], ["Si", 0.5, 0.3333, 0.1584], ["Si", 0.6667, 0.6667, 0.1584], ["Si", 0.8333, 0.0, 0.1584], ["Si", 0.6667, 0.1667, 0.1584], ["Si", 0.8333, 0.5, 0.1584], ["Si", 0.0, 0.8333, 0.1584], ["Si", 0.0, 0.3333, 0.1584], ["C", 1.0, 0.5, 0.1715], ["C", 0.1667, 0.8333, 0.1715], ["C", 0.0, 0.0, 0.1715], ["C", 0.1667, 0.3333, 0.1715], ["C", 0.3333, 0.6667, 0.1715], ["C", 0.3333, 0.1667, 0.1715], ["C", 0.5, 0.5, 0.1715], ["C", 0.6667, 0.8333, 0.1715], ["C", 0.5, 1.0, 0.1715], ["C", 0.6667, 0.3333, 0.1715], ["C", 0.8333, 0.6667, 0.1715], ["C", 0.8333, 0.1667, 0.1715], ["Si", 1.0, 0.5, 0.2112], ["Si", 0.1667, 0.8333, 0.2112], ["Si", 0.0, 0.0, 0.2112], ["Si", 0.1667, 0.3333, 0.2112], ["Si", 0.3333, 0.6667, 0.2112], ["Si", 0.3333, 0.1667, 0.2112], ["Si", 0.5, 0.5, 0.2112], ["Si", 0.6667, 0.8333, 0.2112], ["Si", 0.5, 1.0, 0.2112], ["Si", 0.6667, 0.3333, 0.2112], ["Si", 0.8333, 0.6667, 0.2112], ["Si", 0.8333, 0.1667, 0.2112], ["C", 0.1667, 0.6667, 0.2244], ["C", 0.3333, 0.0, 0.2244], ["C", 0.1667, 0.1667, 0.2244], ["C", 0.3333, 0.5, 0.2244], ["C", 0.5, 0.8333, 0.2244], ["C", 0.5, 0.3333, 0.2244], ["C", 0.6667, 0.6667, 0.2244], ["C", 0.8333, 0.0, 0.2244], ["C", 0.6667, 0.1667, 0.2244], ["C", 0.8333, 0.5, 0.2244], ["C", 0.0, 0.8333, 0.2244], ["C", 0.0, 0.3333, 0.2244], ["H", 0.1667, 0.6667, 0.2469], ["H", 0.3333, 0.0, 0.2469], ["H", 0.1667, 0.1667, 0.2469], ["H", 0.3333, 0.5, 0.2469], ["H", 0.5, 0.8333, 0.2469], ["H", 0.5, 0.3333, 0.2469], ["H", 0.6667, 0.6667, 0.2469], ["H", 0.8333, 0.0, 0.2469], ["H", 0.6667, 0.1667, 0.2469], ["H", 0.8333, 0.5, 0.2469], ["H", 0.0, 0.8333, 0.2469], ["H", 0.0, 0.3333, 0.2469], ["O", 0.5278, 0.3587, 0.6673], ["O", 0.6101, 0.4171, 0.9132], ["Sn", 0.5014, 0.9681, 0.6818], ["O", 0.3935, 0.4785, 0.9199], ["Sn", 0.0532, 0.4004, 0.9374], ["O", 0.4578, 0.6403, 0.6525], ["O", 0.4423, 0.3162, 0.7243], ["Si", 0.591, 0.5638, 0.8495], ["O", 0.6641, 0.3384, 0.6088], ["O", 0.6007, 0.212, 0.7636], ["Sn", 0.5186, 0.652, 0.9436], ["O", 0.1421, 0.4898, 0.6548], ["O", 0.8483, 0.3406, 0.9217], ["O", 0.3675, 0.0293, 0.6553], ["Sn", 0.2286, 0.0341, 0.8793], ["O", 0.3408, 0.9191, 0.7569], ["O", 0.7013, 0.879, 0.7539], ["O", 0.9962, 0.8494, 0.656], ["O", 0.0722, 0.9904, 0.9126], ["Si", 0.8165, 0.0043, 0.7766], ["Si", 0.7041, 0.8676, 0.7187], ["O", 0.7049, 0.729, 0.9188], ["O", 0.7862, 0.0116, 0.9154], ["O", 0.2491, 0.8733, 0.9072], ["Sn", 0.0228, 0.9507, 0.7362], ["O", 0.1664, 0.5998, 0.9196], ["Si", 0.7568, 0.2728, 0.7771], ["O", 0.6066, 0.9669, 0.8646], ["O", 0.1986, 0.1839, 0.6689], ["Sn", 0.5728, 0.7261, 0.7929], ["O", 0.1832, 0.8271, 0.9645], ["O", 0.2973, 0.6379, 0.6084], ["O", 0.0767, 0.26, 0.9154], ["O", 0.668, 0.2431, 0.8604], ["Sn", 0.6974, 0.3788, 0.6484], ["O", 0.8682, 0.5635, 0.6569], ["O", 0.3465, 0.6669, 0.9659], ["Sn", 0.9035, 0.8321, 0.9347], ["O", 0.751, 0.9044, 0.8045], ["O", 0.0009, 0.0123, 0.6087], ["Sn", 0.6552, 0.8527, 0.8898], ["O", 0.0963, 0.6084, 0.8543], ["O", 0.833, 0.6617, 0.9648], ["O", 0.5104, 0.5852, 0.8231], ["Sn", 0.3304, 0.8169, 0.9393], ["O", 0.2844, 0.9268, 0.8122], ["Si", 0.1542, 0.4939, 0.6215], ["O", 0.1629, 0.3354, 0.9663], ["O", 0.3275, 0.7823, 0.69], ["Sn", 0.3078, 0.6, 0.6791], ["O", 0.8051, 0.1501, 0.6102], ["Sn", 0.4051, 0.1277, 0.7474], ["O", 0.489, 0.2269, 0.8209], ["Si", 0.3223, 0.1099, 0.8143], ["O", 0.2192, 0.0586, 0.7223], ["O", 0.2147, 0.0995, 0.8393], ["O", 0.5582, 0.0963, 0.9087], ["Sn", 0.7071, 0.1215, 0.9353], ["O", 0.2953, 0.4823, 0.7113], ["O", 0.8485, 0.1779, 0.9662], ["Si", 0.5778, 0.6644, 0.6302], ["O", 0.7123, 0.6857, 0.6494], ["O", 0.6432, 0.8044, 0.609], ["O", 0.1569, 0.686, 0.789], ["Sn", 0.7793, 0.4756, 0.9375], ["O", 0.7627, 0.3327, 0.809], ["O", 0.3294, 0.145, 0.6089], ["O", 0.8958, 0.1075, 0.6585], ["O", 0.6707, 0.3218, 0.9657], ["Sn", 0.0296, 0.0446, 0.6485], ["O", 0.607, 0.6979, 0.7102], ["Si", 0.3183, 0.8371, 0.7856], ["O", 0.5244, 0.5654, 0.7672], ["O", 0.8634, 0.6814, 0.6086], ["O", 0.8785, 0.4195, 0.7602], ["O", 0.3244, 0.219, 0.9043], ["O", 0.4371, 0.7986, 0.795], ["O", 0.6825, 0.7227, 0.8642], ["O", 0.9886, 0.4962, 0.9662], ["Si", 0.5608, 0.0846, 0.8744], ["O", 0.012, 0.4935, 0.6083], ["Si", 0.8684, 0.7015, 0.6426], ["O", 0.5154, 0.5219, 0.6094], ["Si", 0.6512, 0.3243, 0.8331], ["O", 0.3985, 0.032, 0.8641], ["O", 0.9212, 0.697, 0.8049], ["Sn", 0.1736, 0.1776, 0.9378], ["O", 0.8734, 0.9298, 0.71], ["O", 0.51, 0.9912, 0.963], ["O", 0.8077, 0.1516, 0.777], ["O", 0.1969, 0.8616, 0.6093], ["Si", 0.3409, 0.0073, 0.6214], ["Si", 0.4575, 0.3941, 0.9021], ["O", 0.5197, 0.5039, 0.968], ["O", 0.7325, 0.2252, 0.6602], ["Sn", 0.089, 0.7509, 0.8288], ["Sn", 0.3666, 0.1876, 0.6853], ["O", 0.0692, 0.8359, 0.8652], ["O", 0.0008, 0.9964, 0.9642], ["O", 0.3135, 0.1679, 0.9641], ["O", 0.6118, 0.9585, 0.6497], ["O", 0.4729, 0.105, 0.7065], ["O", 0.16, 0.3525, 0.609], ["O", 0.2955, 0.1352, 0.782], ["O", 0.9692, 0.7464, 0.7411], ["O", 0.9775, 0.0381, 0.7681], ["Sn", 0.0897, 0.6859, 0.8915], ["Sn", 0.9611, 0.6199, 0.7704], ["O", 0.6663, 0.8238, 0.967], ["O", 0.4678, 0.441, 0.8697], ["O", 0.4803, 0.0077, 0.6076], ["O", 0.922, 0.6587, 0.9156], ["Sn", 0.4743, 0.5134, 0.7285], ["Si", 0.7612, 0.108, 0.6431], ["O", 0.4799, 0.7834, 0.9177], ["O", 0.6883, 0.4887, 0.8407], ["O", 0.6425, 0.9675, 0.7085]]}, "definitions": "The barrier for holes is the channel's valence edge less the insulator's, and that for electrons is the insulator's conduction edge less the channel's. By our own rule, the glass's valence edge passes over one filled level for every 20 anions, which in oxides usually puts it 0.2 to 0.7 eV under the highest, and with nitrogen can put it further. Its conduction edge passes over up to as many empty levels that are spread over fewer than ten atoms.", "run_times": ["r²SCAN and HSE06 on the channel's crystal (8 atoms): 8 s on 16 vCPUs (Intel Xeon).", "melt, quench and vibrations of the glass with PET-MAD, 6 runs (111 atoms): 2,092 to 2,720 s each on 4 vCPUs (AMD EPYC).", "r²SCAN relaxation of the glass in the DFT code, 6 runs (111 atoms): 182 to 500 s each on 16 vCPUs (AMD EPYC, Intel Xeon).", "levels of the glass in the DFT code, once with HSE06 and twice with dielectric-dependent PBE0, 6 runs (111 atoms): 338 to 710 s each on 16 vCPUs (AMD EPYC, Intel Xeon).", "melt and quench of the insulator on the channel with PET-MAD, 10 runs (285 atoms): 977 to 1,738 s each on 16 vCPUs (AMD EPYC, Intel Xeon).", "r²SCAN relaxation of the stack in the DFT code, 10 runs (381 atoms): 234 to 699 s each on 16 vCPUs (Intel Xeon)."]}